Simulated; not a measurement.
{"material": "CuZn(110) on VB(111) (CrB structure)", "family": "metal films on borides", "design": {"metal": "CuZn(110)", "substrate": "VB(111)"}, "interface": "CuZn(110) on VB(111) (CrB structure)", "metal_structure": "caesium chloride", "model": "A clean film on a clean face, at 0 K. It is strained to a common cell with at least six of its atoms to a layer, and never to a smaller one or a multiple of that, even where the two lattices match, so it usually meets the face at many different sites. The work of adhesion is the work to part them, or twice the metal's surface energy if that is less. The contact angle follows from it by the Young–Dupré equation.", "method": "r²SCAN+rVV10 with PAW at 450 eV, in the DFT code. The learned potential PET-MAD searched for the face's reconstruction and the film's placing, and DFT relaxed the lowest that it found, with the ceramic's lower half held and the film's outer layers rigid. There is no dipole correction. Each material's crystal and surface energy, and an insulator's band edges, were calculated once beforehand, and aren't among this design's timed runs.", "check_against_measurements": {"summary": "The work of adhesion was compared with published wetting, mostly read at second hand (Samsonov 1973, Passerone 2006 and 2007, and others). Nearly all is of liquid drops, whose works were divided by 0.78, the median ratio of the liquids' measured tensions to the calculated surface energies. On 18 pairs, changes were 1.21 J/m² off, against 1.36 for predicting none. All 18 were calculated to wet fully, though 13 were measured at over 90°, perhaps on oxidised faces. Each value is then twice the metal's surface energy, whatever the substrate. With one disputed pair, Cu on TiB₂, the method is no better than predicting no change. The height is unchecked. Those pairs are all on TiB₂, ZrB₂ and HfB₂, so the other borides are unchecked, as are films of Sb, Bi and compounds.", "properties": {"work of adhesion": {"bar": "missed, with an error in a change of 1.21 J/m² where at most 0.45 was allowed, and 55% of signs right where 80% were needed", "least_change_taken_as_resolved": "1.3 J/m²"}}}, "warnings": ["The film is perfectly ordered, and none of its elements is let gather at a face. Its contact angle is only formal."], "work_of_adhesion_J_per_m2": 3.23, "work_to_part_J_per_m2": 3.51, "work_to_part_before_sides_relax_J_per_m2": 4.04, "work_to_part_by_PET_MAD_J_per_m2": 3.04, "given_back_as_sides_relax_J_per_m2": {"film": 0.42, "ceramic": 0.11}, "contact_angle_degrees": 0, "metal_surface_energy_J_per_m2": 1.61, "ceramic_surface_energy_mean_of_both_faces_J_per_m2": 3.82, "first_layer_above_highest_ceramic_atom_angstrom": 1.76, "first_layer_to_nearest_ceramic_atom": {"Cu–B": {"least_angstrom": 2.1, "mean_angstrom": 2.21, "film_atoms": 3, "film_atoms_near_the_least": 3, "near_means_within_angstrom": 0.35}, "Cu–V": {"least_angstrom": 2.6, "mean_angstrom": 2.65, "film_atoms": 3, "film_atoms_near_the_least": 3, "near_means_within_angstrom": 0.35}, "Zn–B": {"least_angstrom": 2.17, "mean_angstrom": 2.43, "film_atoms": 3, "film_atoms_near_the_least": 2, "near_means_within_angstrom": 0.35}, "Zn–V": {"least_angstrom": 2.49, "mean_angstrom": 2.56, "film_atoms": 3, "film_atoms_near_the_least": 3, "near_means_within_angstrom": 0.35}}, "in_the_top_angstrom_of_a_cell_of_the_bare_face": "2 B and 2 V", "area_angstrom2": 35.0, "film_principal_strains": [0.0324, -0.055], "angle_as_laid_between_film_shortest_in_plane_bond_and_face_shortest_repeat_degrees": 52.7, "k_mesh": [5, 4, 1], "crystals": ["VB is indexed in Cmcm, with a = 3.025 Å, b = 7.993 Å, c = 2.954 Å, as DFT relaxed it. It started from the Crystallography Open Database's entry 2107291, which PET-MAD relaxed first.", "CuZn is indexed in Pm-3m, with a = 2.906 Å, as DFT relaxed it. It started from the Crystallography Open Database's entry 9008814, which PET-MAD relaxed first."], "structure_relaxed_by_PET_MAD": {"cell_angstrom": [[-3.203, 4.091, 0.0], [-5.344, -4.091, 0.0], [0.0, 0.0, 28.064]], "elements": ["B", "B", "V", "V", "V", "V", "B", "B", "B", "B", "V", "V", "V", "V", "B", "B", "B", "B", "V", "V", "V", "V", "B", "B", "B", "B", "V", "V", "V", "V", "B", "B", "B", "B", "V", "V", "V", "V", "B", "B", "Zn", "Zn", "Zn", "Cu", "Cu", "Cu", "Zn", "Zn", "Zn", "Cu", "Cu", "Cu", "Zn", "Zn", "Zn", "Cu", "Cu", "Cu", "Zn", "Zn", "Zn", "Cu", "Cu", "Cu"], "positions_angstrom": [[-3.172, 3.619, 5.5], [-4.243, -0.472, 5.5], [-5.368, -2.404, 5.672], [-4.297, 1.686, 5.672], [-2.092, 0.062, 6.098], [-6.365, 0.062, 6.098], [-2.204, 2.276, 6.079], [-3.275, -1.814, 6.079], [-3.124, 1.46, 7.49], [-4.195, -2.63, 7.49], [-3.235, 3.667, 7.68], [-4.306, -0.424, 7.68], [-6.374, -2.068, 8.067], [-5.303, 2.022, 8.067], [-2.199, 0.146, 8.267], [-6.472, 0.146, 8.267], [-7.41, -0.676, 9.541], [-3.137, -0.676, 9.541], [-3.236, 1.535, 9.714], [-4.307, -2.555, 9.714], [-5.3, -0.104, 10.136], [-1.029, -0.111, 10.13], [-6.468, -1.992, 10.296], [-5.402, 2.1, 10.304], [-2.066, 1.281, 11.588], [-6.34, 1.286, 11.611], [-7.5, -0.602, 11.773], [-3.234, -0.599, 11.784], [-5.298, -2.244, 12.18], [-4.236, 1.846, 12.196], [-5.398, -0.027, 12.366], [-1.132, -0.035, 12.343], [-6.3, -0.877, 13.654], [-2.055, -0.852, 13.683], [-2.143, 1.348, 13.788], [-6.448, 1.346, 13.859], [-3.134, 3.752, 14.106], [-4.225, -0.258, 14.203], [-5.342, -2.22, 14.365], [-4.334, 1.916, 14.407], [-8.434, -2.331, 16.22], [-8.174, 0.712, 16.356], [-12.644, -1.026, 16.612], [-10.42, -0.519, 15.805], [-6.439, -1.002, 15.741], [-10.811, -2.944, 16.359], [-10.699, -1.43, 18.343], [-9.935, 1.173, 18.242], [-11.319, -4.426, 18.348], [-8.338, -0.894, 18.361], [-12.895, -2.431, 18.551], [-9.106, -3.426, 18.427], [-8.789, -2.241, 20.509], [-8.076, 0.486, 20.509], [-12.706, -0.877, 20.509], [-10.391, -0.195, 20.509], [-6.474, -1.559, 20.509], [-11.104, -2.922, 20.509], [-10.748, -1.559, 22.564], [-10.034, 1.168, 22.564], [-11.461, -4.286, 22.564], [-8.432, -0.877, 22.564], [-13.063, -2.241, 22.564], [-9.146, -3.604, 22.564]]}, "structure_relaxed_by_DFT": {"cell_angstrom": [[-3.203, 4.091, 0.0], [-5.344, -4.091, 0.0], [0.0, 0.0, 28.064]], "elements": ["B", "B", "V", "V", "V", "V", "B", "B", "B", "B", "V", "V", "V", "V", "B", "B", "B", "B", "V", "V", "V", "V", "B", "B", "B", "B", "V", "V", "V", "V", "B", "B", "B", "B", "V", "V", "V", "V", "B", "B", "Zn", "Zn", "Zn", "Cu", "Cu", "Cu", "Zn", "Zn", "Zn", "Cu", "Cu", "Cu", "Zn", "Zn", "Zn", "Cu", "Cu", "Cu", "Zn", "Zn", "Zn", "Cu", "Cu", "Cu"], "positions_angstrom": [[-3.172, 3.619, 5.5], [-4.243, -0.472, 5.5], [-5.368, -2.404, 5.672], [-4.297, 1.686, 5.672], [-2.092, 0.062, 6.098], [-6.365, 0.062, 6.098], [-2.204, 2.276, 6.079], [-3.275, -1.814, 6.079], [-3.124, 1.46, 7.49], [-4.195, -2.63, 7.49], [-3.235, 3.667, 7.68], [-4.306, -0.424, 7.68], [-6.374, -2.068, 8.067], [-5.303, 2.022, 8.067], [-2.199, 0.146, 8.267], [-6.472, 0.146, 8.267], [-7.41, -0.676, 9.541], [-3.137, -0.676, 9.541], [-3.236, 1.535, 9.714], [-4.307, -2.555, 9.714], [-5.298, -0.102, 10.127], [-1.028, -0.106, 10.118], [-6.47, -1.99, 10.296], [-5.4, 2.102, 10.303], [-2.066, 1.277, 11.577], [-6.337, 1.279, 11.595], [-7.5, -0.606, 11.76], [-3.234, -0.602, 11.768], [-5.294, -2.24, 12.154], [-4.237, 1.844, 12.175], [-5.397, -0.034, 12.347], [-1.133, -0.037, 12.32], [-6.294, -0.884, 13.646], [-2.052, -0.849, 13.667], [-2.141, 1.349, 13.762], [-6.441, 1.332, 13.805], [-3.12, 3.752, 14.082], [-4.216, -0.261, 14.186], [-5.325, -2.221, 14.354], [-4.331, 1.925, 14.393], [-8.474, -2.316, 16.2], [-8.166, 0.771, 16.297], [-12.639, -0.948, 16.6], [-10.417, -0.471, 15.794], [-6.443, -1.016, 15.741], [-10.861, -2.899, 16.295], [-10.707, -1.393, 18.287], [-9.956, 1.204, 18.166], [-11.332, -4.416, 18.279], [-8.356, -0.85, 18.256], [-12.898, -2.407, 18.489], [-9.132, -3.391, 18.398], [-8.789, -2.216, 20.44], [-8.075, 0.511, 20.44], [-12.706, -0.852, 20.44], [-10.39, -0.17, 20.44], [-6.474, -1.534, 20.44], [-11.104, -2.897, 20.44], [-10.747, -1.534, 22.494], [-10.034, 1.193, 22.494], [-11.461, -4.261, 22.494], [-8.432, -0.852, 22.495], [-13.062, -2.216, 22.495], [-9.146, -3.579, 22.495]]}, "work_of_adhesion_is_capped": "The calculated work to part is larger than the metal's own work of cohesion, so the work of adhesion is the latter. The work to part is the interface's, and a margin of under about 0.1 J/m² doesn't settle which would break first.", "run_times": ["search of a film's placings with PET-MAD (64 atoms): 51 s on 16 vCPUs (AMD EPYC).", "r²SCAN+rVV10 relaxation of a slab, 5 runs (24 to 64 atoms): 34 to 389 s each on 16 vCPUs (AMD EPYC, Intel Xeon)."]}